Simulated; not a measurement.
{"formula": "C10H12ClNO3S", "space_group": "P-1", "property": "refractive index and optical absorption", "method": {"name": "r²SCAN+rVV10 by independent particles, moved to HSE06's gap, without excitons, local fields, phonons or spin–orbit coupling", "program": "dft", "known_error": "In our tests on three crystals of molecules or rare-gas atoms the refractive index was 6 to 9% too high, partly because their relaxed cells are denser than the measured ones."}, "notes": ["Local fields, which are strong in a molecule or a molecular ion, would lower the index most along its bonds, and can halve the birefringence, though they hardly changed a carbonate's.", "The onsets rest on HSE06's gap, which is too narrow in such crystals, and leave out excitons, which lower a real edge and so take back much of that error, or reverse it. In our two tests, that gap lay 0.3 and 0.4 eV above the measured edge of absorption.", "Coordinates of k are in the reciprocal axes of the conventional cell.", "The remaining notes are on the crystal's structure and ground state.", "In a crystal of molecules, the gap in r²SCAN+rVV10 was typically 35 to 45% narrower than by G₀W₀ in our tests."], "structure": {"cell": {"a": 8.127, "b": 8.633, "c": 8.852, "alpha": 92.37, "beta": 103.71, "gamma": 110.18}, "sites": [["C", "2i", -0.0077, 0.0208, 0.2145], ["C", "2i", 0.0279, 0.2242, 0.4279], ["C", "2i", 0.1041, 0.1553, 0.3295], ["C", "2i", 0.1584, 0.8423, 0.5895], ["C", "2i", 0.1936, 0.0451, 0.8023], ["C", "2i", 0.2118, 0.6887, 0.2008], ["C", "2i", 0.2682, 0.9764, 0.7042], ["C", "2i", 0.2933, 0.4499, 0.1335], ["C", "2i", 0.3148, 0.6704, 0.955], ["C", "2i", 0.336, 0.6331, 0.1232], ["H", "2i", 0.0519, 0.9692, 0.1381], ["H", "2i", 0.0717, 0.6391, 0.1276], ["H", "2i", 0.217, 0.7882, 0.514], ["H", "2i", 0.1733, 0.6121, 0.886], ["H", "2i", 0.277, 0.1483, 0.8936], ["H", "2i", 0.2141, 0.6472, 0.3157], ["H", "2i", 0.2573, 0.8243, 0.216], ["H", "2i", 0.3562, 0.8046, 0.9534], ["H", "2i", 0.4133, 0.0244, 0.7167], ["H", "2i", 0.3986, 0.6264, 0.8978], ["H", "2i", 0.4446, 0.5208, 0.3673], ["H", "2i", 0.4771, 0.698, 0.1926], ["O", "2i", 0.196, 0.3367, 0.0297], ["O", "2i", 0.3686, 0.1295, 0.2281], ["O", "2i", 0.4482, 0.2704, 0.4986], ["N", "2i", 0.3749, 0.4213, 0.2813], ["S", "2i", 0.3376, 0.2351, 0.3383], ["Cl", "2i", 0.1579, 0.3933, 0.571]], "relaxed_in": "r²SCAN+rVV10", "starting_structure": "a measured one from the Crystallography Open Database"}, "values": {"refractive_index_at_long_wavelengths": 1.7, "electronic_permittivity": 2.9, "refractive_index_at_589_nm": 1.74, "refractive_index_at_589_nm_by_polarisation": {"at 39° from b": 1.58, "at 18° from a": 1.75, "at 57° from b": 1.86}, "birefringence_at_long_wavelengths": 0.252, "birefringence_at_589_nm": 0.279, "abbe_number": 30, "onset_of_direct_absorption_at_1_per_μm_eV": 4.84, "onset_above_band_gap_eV": 0.04, "onset_of_direct_absorption_at_10_per_μm_eV": 4.86, "direct_absorption_at_589_nm_per_μm": 0, "efficiency_of_an_ideal_solar_cell_0.5_μm_thick_by_direct_absorption_percent": 0.0}, "ground_state": {"method": "r²SCAN+rVV10", "program": "dft", "energy_above_hull_meV_per_atom": 245, "magnetic_order": "none"}, "notes_on_the_results": {"notes": ["Every transition is moved up by 0.79 eV, which makes the least direct gap 4.84 eV, as in HSE06. The band gap in HSE06 is 4.80 eV, and without phonons nothing is absorbed between the two.", "The transition across r²SCAN+rVV10's least direct gap, at the zone-boundary point k = (0, 0.5, 0), is weak: its Kane energy 2|p|²/m is 0.98 eV, as a mean over polarisations. The first transition at that point whose mean Kane energy is 1 eV or more lies 0.57 eV higher. But absorption is strong just above that gap, so the transition across the least direct gap doesn't describe the edge.", "Some polarisation reaches 1 per μm at 4.84 eV, and at 5.55 eV all of them do, a spread of 0.71 eV. The first polarisation lies at 44° from b and the last at 40° from c, 87° apart.", "Up to 12 eV, the mean ε₂, smoothed by 0.1 eV, has 6 peaks, of which the lowest in energy and the most prominent are 1.3 at 5.0 eV, 4.4 at 5.6 eV, 2.5 at 6.3 eV and 1.0 at 7.5 eV.", "The remaining notes are on the crystal's structure and ground state.", "Its volume ends 7% smaller than in the measured structure from which it began. The calculation leaves out thermal and zero-point expansion."]}, "run_times": {"this_property": ["HSE06 single point with band energies (56 atoms, 12 k-points, bands at 7 k-points): 21 s on 16 vCPUs (AMD EPYC).", "r²SCAN+rVV10 single point with independent-particle optics (56 atoms, 36 k-points, 224 bands, k·p interpolation between the k-points): 26 s on 16 vCPUs (AMD EPYC).", "r²SCAN+rVV10 single point with independent-particle optics (56 atoms, 36 k-points, 1 k-point for the optics, 85 empty bands): 27 s on 16 vCPUs (AMD EPYC).", "Together these used 20 vCPU-minutes."]}}